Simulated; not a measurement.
{"formula": "Pu2H2TeSe", "space_group": "P-3m1", "property": "Bader charges", "method": {"name": "r²SCAN, with Bader's analysis of the density", "program": "our DFT code", "known_error": "In our tests on over 100 crystals, our DFT code's and VASP's mean charges of an element differed by 0.01 e in the median, and by about 0.3 e at most, in perchlorates, where our DFT code's match a calculation with all the electrons."}, "notes": ["A Bader charge is not an oxidation state: in a salt it's usually smaller, and in an alloy it also counts how the atoms share the space.", "Our own script averages the atoms' charges, and gives any maximum of the density on a bond between two like atoms of a non-metal or metalloid to those atoms.", "Electrons between the atoms, as in an electride, count as an atom's unless the density has a maximum there.", "The values leave out spin–orbit coupling.", "The remaining notes are on the crystal's structure and ground state.", "A partly filled 5f shell has several states in r²SCAN, and a calculation can end in one that is up to 0.1 eV per atom above the lowest, with another gap and another ranking of the magnetic orders. In our tests, r²SCAN's volumes for metals with moments on plutonium ran from 6% too small to 10% too large.", "The ground state's moments on plutonium are the spins alone, without the orbital moments that spin–orbit coupling brings. The real moments on plutonium, and their order, may be quite different, and in many such metals they vanish.", "DFT can miss strong correlation in the 5f bands of plutonium, so the real states at the Fermi level may be quite different.", "r²SCAN can give a metal moments that are too large, or that the real one lacks, and can choose the wrong order."], "caution": "The crystal's structure or ground state is in some doubt; see the notes after the results.", "structure": {"cell": {"a": 4.006, "c": 8.281}, "sites": [["Pu", "2d", "1/3", "2/3", 0.2667], ["H", "2d", "1/3", "2/3", 0.7422], ["Te", "1a", 0, 0, 0], ["Se", "1b", 0, 0, 0.5]], "relaxed_in": "r²SCAN", "starting_structure": "a calculated one from the Alexandria database"}, "values": {"mean_charges_e": {"Pu": 1.67, "H": -0.58, "Te": -0.99, "Se": -1.19}, "mean_basin_volumes_Å3": {"Pu": 20.1, "H": 7.4, "Te": 32.9, "Se": 27.2}}, "ground_state": {"method": "r²SCAN", "program": "our DFT code", "energy_above_hull_meV_per_atom": 12, "magnetic_order": "ferromagnetic", "kind_of_order_is_decided_in_this_method": false}, "notes_on_the_results": {"notes": ["The remaining notes are on the crystal's structure and ground state.", "The magnetic order is undecided, since an order that lay near or below parallel spins in rougher runs has no final run on this structure.", "A distortion to a lower symmetry strains the crystal by up to 0.3% and shifts atoms by up to 0.02 Å, which is averaged out in the structure that is given.", "Spin–orbit coupling takes the ground state's density of states at the Fermi level from 0.35 to 0.44 per eV per atom."]}, "run_times": {"this_property": ["Our DFT code, r²SCAN single point with Bader charges (24 atoms, 288 k-points, spin-polarised): 15 min on 16 vCPUs (Intel Xeon)."]}}